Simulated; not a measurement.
{"formula": "Sr5Rh3", "space_group": "P6_3/mcm", "property": "plasma frequency and Fermi velocity", "method": {"name": "r²SCAN", "program": "The DFT code and BoltzTraP2 26.3.1", "known_error": "In our tests on 28 metals, its plasma frequencies missed the measured ones by 13% in the median and were mostly too high, most of all in the magnets Fe and FeSn, at 1.7 and 2.6 times the measured."}, "notes": ["BoltzTraP2 interpolated the bands from 672 irreducible k-points. The sums over the Fermi surface are at 300 K, without spin–orbit coupling. The plasma frequency is Drude's, unscreened. All electrons are taken to have one mean free path λ, which isn't calculated. Correlations that make electrons heavier are left out."], "values": {"plasma_frequency_eV": 2.18, "rms_fermi_velocity_1e5_m_per_s": 3.18, "resistivity_times_mean_free_path_1e-16_ohm_m2": 35.6, "lowest_plasma_frequency_eV": 1.55, "highest_plasma_frequency_eV": 3.07, "resistivity_times_mean_free_path_along_best_axis_1e-16_ohm_m2": 18.8, "resistivity_times_mean_free_path_along_worst_axis_1e-16_ohm_m2": 64.2}, "structure": {"cell": {"a": 8.804, "c": 6.834}, "sites": [["Sr", "4d", "1/3", "2/3", 0], ["Sr", "6g", 0.2653, 0, 0.25], ["Rh", "6g", 0.6102, 0, 0.25]], "relaxed_in": "r²SCAN", "starting_structure": "a calculated one from the Open Quantum Materials Database"}, "ground_state": {"method": "r²SCAN", "program": "dft", "energy_above_hull_meV_per_atom": 82, "magnetic_order": "none"}, "notes_on_the_results": {"notes": ["The plasma frequency is 1.55 eV in the ab plane and 3.07 along c, with a root mean square of 2.18. On their own k-mesh, these sums have 0.51 states per eV and atom at the Fermi level.", "The resistivity times λ is 64.2 × 10⁻¹⁶ Ω m² in the ab plane and 18.8 along c, with a harmonic mean of 35.6."]}, "run_times": {"this_property": ["r²SCAN single point with band energies, 9 runs (16 atoms, 150 k-points): from 8 s (bands at 60 k-points) to 97 s (bands at 320 k-points) on 16 vCPUs, summing to 7.6 min.", "BoltzTraP2, band interpolation and Boltzmann transport, 5 runs (16 atoms, 5 bands): from 2 s (128 irreducible k-points) to 6 s (672 irreducible k-points) on 4 vCPUs (AMD EPYC), summing to 17 s.", "Together these used 2.0 vCPU-hours."]}}